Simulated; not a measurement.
{"formula": "SiO2", "space_group": "Cmcm", "property": "Bader charges", "method": {"name": "r²SCAN, with Bader's analysis of the density", "program": "our DFT code", "known_error": "In our tests on over 100 crystals, our DFT code's and VASP's mean charges of an element differed by 0.01 e in the median, and by about 0.3 e at most, in perchlorates, where our DFT code's match a calculation with all the electrons."}, "notes": ["A Bader charge is not an oxidation state: in a salt it's usually smaller, and in an alloy it also counts how the atoms share the space.", "Our own script averages the atoms' charges, and gives any maximum of the density on a bond between two like atoms of a non-metal or metalloid to those atoms.", "The remaining notes are on the crystal's structure and ground state.", "The gap in r²SCAN is typically 20 to 30% too narrow, by our tests."], "caution": "The crystal's structure or ground state is in some doubt; see the notes after the results.", "structure": {"cell": {"a": 7.507, "b": 18.889, "c": 14.011}, "sites": [["Si", "4c", 0, 0.1402, 0.25], ["Si", "8f", 0, 0.0796, 0.0401], ["Si", "8g", 0.2062, 0.7632, 0.25], ["Si", "16h", 0.2057, 0.3238, 0.05], ["O", "4a", 0, 0, 0], ["O", "4c", 0, 0.7385, 0.25], ["O", "8d", 0.25, 0.25, 0], ["O", "8f", 0, 0.0896, 0.1558], ["O", "8f", 0, 0.3445, 0.0365], ["O", "8g", 0.1737, 0.1917, 0.25], ["O", "16h", 0.1778, 0.1153, 0.5018], ["O", "16h", 0.2475, 0.1858, 0.6609]], "relaxed_in": "r²SCAN", "starting_structure": "a calculated one from the Materials Project"}, "values": {"mean_charges_e": {"Si": 3.37, "O": -1.69}, "mean_basin_volumes_Å3": {"Si": 2.7, "O": 18.6}}, "ground_state": {"method": "r²SCAN", "program": "our DFT code", "energy_above_hull_meV_per_atom": 36, "magnetic_order": "none"}, "notes_on_the_results": {"notes": ["The basins leave out 28% of the cell, where the density is under 0.001 electrons per bohr³.", "The remaining notes are on the crystal's structure and ground state.", "The crystal lies 36 meV per atom above another structure of this formula, a measured one (COD 9005017) in space group P3_221."]}, "run_times": {"this_property": ["Our DFT code, r²SCAN single point with Bader charges (54 atoms, 48 k-points): 36 s on 16 vCPUs (AMD EPYC)."]}}